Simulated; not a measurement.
{"reaction": "SnCp2 + H2O → SnCp(OH) + CpH", "what": "Exchange of Cp in bis(cyclopentadienyl)tin with H2O, in the gas", "ligands": {"Cp": "cyclopentadienyl", "OH": "hydroxo"}, "about": "Each species is calculated as one uncharged molecule in vacuum, in its lowest form found, whatever its form in a real solid, liquid or vapour. Molecules are chosen to fill series, and some have never been made.", "series": ["Exchange of Cp in MCp2 with H2O, in the gas", "Exchange of X in SnX2 with H2O, in the gas"], "method": {"program": "The DFT code, in Gaussian basis sets, with all electrons and scalar relativity (X2C).", "structures": "Shapes, conformers and spins were searched with the learned potential OrbMol-v2. The lowest few of each spin were then relaxed in PBE0-D3(BJ), which also gave the harmonic vibrations. That used x2c-TZVPPall on C and H, and the energies' basis on other atoms.", "energies": "Single points on those structures, each with a search for lower electronic states, in x2c-TZVPPall (quadruple zeta from K on) with added diffuse functions, and with no counterpoise correction. Open shells are unrestricted, and so is a singlet where that lowers it. Each species has the spin that is lowest in ωB97M-V, which is the main method. ωB97M(2) is a double hybrid.", "CCSD(T)": "On restricted Hartree–Fock orbitals, in x2c-TZVPPall, plus MP2's change on going to x2c-QZVPPall with added diffuse functions. Hf to Hg instead have cc-pwCVTZ-PP and cc-pwCVQZ-PP, with core potentials. The valence is correlated, with any shells just under it, and the rest is frozen. It isn't extrapolated to a complete basis.", "thermal_terms": "An ideal gas at 1 bar, of rigid rotors with PBE0-D3(BJ)'s unscaled harmonic vibrations. The entropy of modes under about 100 cm⁻¹ is damped by Grimme's formula. Only one conformer counts, so entropies and free energies of floppy molecules are rough. All the methods share these terms, and the spin–orbit shift.", "charges_and_bond_orders": "Intrinsic charges and spin populations come from the DFT code's own form of intrinsic atomic orbitals, and bond orders are Wiberg–Mayer indices in similar orbitals.", "spin_orbit_coupling": "Its shift is that of self-consistent two-component PBE0, in a triple-zeta basis with spin–orbit core potentials on heavy atoms. A light degenerate radical has its first-order lowering instead, and a free F, Cl or Br atom has its hydride's shift plus that lowering (an atom's from the DFT code's built-in PBE atom)."}, "check_against_measurements": "This reaction counts as unchecked, as the check had too few cases like it. On 30 measured exchange enthalpies (nearly all the mean, per ligand, of replacing all of a centre's halides, methyls or hydrides with HF or water), ωB97M-V is off by a mean of 5 kJ/mol (11%), and passes the marks that were set beforehand.", "check_of_the_search": "Of 139 random reactions that were searched again, with 2.5 times the effort and other random starts, 0 of 263 species and 2 of 32 saddles came out over 4 kJ/mol lower. The largest fall in a barrier was 41 kJ/mol (13%). The reaction enthalpies moved by a mean of 0.1 kJ/mol (0.04%). That leaves out 1 whose repeat hadn't ended.", "products_less_reactants": {"enthalpy_at_298_K_kJ_per_mol": {"ωB97M-V": 20.7, "PBE0-D3(BJ)": 31.9, "r²SCAN-D4": 20.6, "ωB97M(2)": 27.7, "CCSD(T)": 28.9}, "agreement": "The 5 values agree on its sign. They span 11 kJ/mol, or 55% of ωB97M-V's.", "its_parts_kJ_per_mol": {"ωB97M-V electronic energy": 22.4, "spin–orbit shift": -0.2, "PBE0-D3(BJ) zero-point energy": 3.3, "heating to 298 K": -4.7}, "PBE0-D3(BJ)_entropy_at_298_K_J_per_mol_K": 16, "ωB97M-V_Gibbs_energy_at_1_bar_kJ_per_mol": {"298 K": 16, "500 K": 12, "700 K": 7}, "D3(BJ)_dispersion's_part_of_PBE0's_value_kJ_per_mol": 7.9}, "barrier": {"path": "One step, in the reactant's spin, in which one molecule of the co-reactant binds to the centre, and passes a hydrogen to the leaving ligand's donor atom. No other mechanism was searched, and one may be faster. Any complex of the two reactants isn't calculated here. Where a Lewis acid meets a base such as NH3 or H2O, the barrier from their complex can be higher by 100 kJ/mol or more.", "search": "It's the lowest found in 24 tries with the learned potential OrbMol-v2, refined in PBE0-D3(BJ). It was followed downhill to both sides in PBE0-D3(BJ) too.", "check_against_measurements": "This kind of step is unchecked, as the check had no such case. A check on 9 measured activation energies (of β-hydride elimination from alkyls of B, Al and Ga, and of the decay of SiH4, Si2H6 and GeH4) missed its marks, as only 5 gave a saddle in PBE0. With ωB97M-V added for such saddles, 9 of the same cases give one, and ωB97M-V is off by a mean of 10 kJ/mol (6.3%), and most on Si2H6, whose saddle lies under its products. Its changes between like molecules are 83% off, and too few are clear for a verdict.", "from_the_separate_reactants_to_the_saddle_without_tunnelling": {"enthalpy_at_298_K_kJ_per_mol": {"ωB97M-V": 45.3, "PBE0-D3(BJ)": 38.8, "r²SCAN-D4": 24.2, "ωB97M(2)": 52.0, "CCSD(T)": 55.6}, "agreement": "The 5 values agree on its sign. They span 31 kJ/mol, or 69% of ωB97M-V's.", "its_parts_kJ_per_mol": {"ωB97M-V electronic energy": 55.0, "spin–orbit shift": -0.1, "PBE0-D3(BJ) zero-point energy": -4.0, "heating to 298 K": -5.6}, "PBE0-D3(BJ)_entropy_at_298_K_J_per_mol_K": -161, "ωB97M-V_Gibbs_energy_at_1_bar_kJ_per_mol": {"298 K": 93, "500 K": 126, "700 K": 159}, "D3(BJ)_dispersion's_part_of_PBE0's_value_kJ_per_mol": -12.0}, "saddle_in_PBE0-D3(BJ)": {"imaginary_wavenumber_cm⁻¹": 1030, "breaking": [{"bond": "O–H", "length_Å": 1.316, "order": 0.35}, {"bond": "Sn–C", "length_Å": 3.612, "order": 0.03}], "forming": [{"bond": "C–H", "length_Å": 1.332, "order": 0.45}, {"bond": "Sn–O", "length_Å": 2.158, "order": 0.53}], "moving_hydrogen's_intrinsic_charge_e": 0.3, "centre's_intrinsic_charge_e": 0.83, "atoms_Å": "Sn 0.000 0.000 0.000; C 1.797 1.841 0.623; C 1.890 1.279 -0.688; C 2.525 0.009 -0.555; C 2.799 -0.195 0.807; C 2.354 0.927 1.526; H 1.383 2.810 0.860; H 1.661 1.778 -1.618; H 2.770 -0.655 -1.370; H 3.248 -1.081 1.231; H 2.398 1.050 2.598; C -2.235 1.683 -2.285; C -1.460 2.431 -1.334; C -1.876 2.079 -0.062; C -3.007 1.196 -0.186; C -3.256 1.000 -1.515; H -2.358 1.983 -3.319; H -0.651 3.104 -1.578; H -1.494 2.485 0.865; H -3.549 0.758 0.640; H -4.026 0.367 -1.934; O -0.544 -0.321 -2.063; H -1.389 0.655 -2.320; H -1.034 -1.137 -2.192"}}, "rates": {"method": "Transition-state theory for this one path, with no tunnelling or recrossing, for a free precursor molecule in 100 Pa of the co-reactant. It's capped where the step or its reverse would outrun the collisions of hard spheres 5 Å across. Where the two bind by over about 90 kJ/mol, most of the precursor can be held as their complex, and reacts more slowly than this. It's the forward rate alone, in the high-pressure limit, so a small molecule at a reactor's pressure can be far slower, and a surface far faster. The rates aren't checked against measurements, and an error of 10 kJ/mol changes one 8-fold at 300 °C. The methods share their entropies, whose error can be tenfold too, and isn't in the spread.", "200 °C": {"log10_of_the_rate_per_s": {"ωB97M-V": -3.5, "PBE0-D3(BJ)": -2.7, "r²SCAN-D4": -1.1, "ωB97M(2)": -4.2, "CCSD(T)": -4.6}, "spread_across_methods_in_powers_of_ten": 3.5, "in_ωB97M-V": {"set_by": "the saddle", "ΔH_kJ_per_mol": 45, "log10_of_the_prefactor_of_exp(−ΔH/RT)_per_s": 1.5}}, "300 °C": {"log10_of_the_rate_per_s": {"ωB97M-V": -2.5, "PBE0-D3(BJ)": -1.9, "r²SCAN-D4": -0.6, "ωB97M(2)": -3.1, "CCSD(T)": -3.5}, "spread_across_methods_in_powers_of_ten": 2.9, "in_ωB97M-V": {"set_by": "the saddle", "ΔH_kJ_per_mol": 46, "log10_of_the_prefactor_of_exp(−ΔH/RT)_per_s": 1.7}}, "400 °C": {"log10_of_the_rate_per_s": {"ωB97M-V": -1.9, "PBE0-D3(BJ)": -1.3, "r²SCAN-D4": -0.2, "ωB97M(2)": -2.4, "CCSD(T)": -2.7}, "spread_across_methods_in_powers_of_ten": 2.4, "in_ωB97M-V": {"set_by": "the saddle", "ΔH_kJ_per_mol": 47, "log10_of_the_prefactor_of_exp(−ΔH/RT)_per_s": 1.8}}}, "species": [{"species": "SnCp2", "name": "bis(cyclopentadienyl)tin", "formula": "C10H10Sn", "spin": "singlet", "spins_tried": ["singlet", "triplet"], "starts_relaxed": {"by the learned potential": 38, "by DFT, until clearly higher": 3}, "in_PBE0-D3(BJ)": {"bonds_to_the_centre": [{"ligand": "Cp", "count": 1, "binds": "by 3 of its 5 possible donor atoms", "distances_Å": {"Sn–C": [2.527, 2.596, 2.693, 2.809, 2.865]}, "sum_of_those_bonds'_orders": 0.97, "ligand's_intrinsic_charge_e": -0.38}, {"ligand": "Cp", "count": 1, "binds": "by 4 of its 5 possible donor atoms", "distances_Å": {"Sn–C": [2.538, 2.573, 2.724, 2.785, 2.873]}, "sum_of_those_bonds'_orders": 0.97, "ligand's_intrinsic_charge_e": -0.38}], "angles_degrees": {"Cp–Sn–Cp": [123]}, "centre's_charge_e": {"intrinsic": 0.76, "Bader": 1.02}, "dipole_moment_D": 0.32, "highest_filled_level_eV": -6.2, "orbital_gap_eV": 5.34, "zero_point_energy_kJ_per_mol": 435.4, "entropy_at_298_K_J_per_mol_K": 437, "strongest_harmonic_infrared_bands_[cm⁻¹,km/mol]": [[183, 64], [252, 89], [781, 200], [797, 259], [806, 60]], "atoms_Å": "Sn 0.000 0.000 0.000; C 2.278 1.166 0.435; C 2.234 0.743 -0.918; C 2.437 -0.659 -0.936; C 2.620 -1.089 0.393; C 2.522 0.027 1.235; H 2.195 2.186 0.783; H 2.121 1.382 -1.782; H 2.474 -1.279 -1.819; H 2.783 -2.109 0.708; H 2.606 0.021 2.312; C -1.386 0.992 -1.928; C -1.237 2.005 -0.944; C -2.123 1.703 0.118; C -2.816 0.524 -0.211; C -2.367 0.084 -1.465; H -0.883 0.957 -2.883; H -0.606 2.878 -1.021; H -2.252 2.291 1.015; H -3.549 0.029 0.409; H -2.704 -0.798 -1.989"}}, {"species": "H2O", "name": "water", "formula": "H2O", "smiles": "O", "spin": "singlet"}, {"species": "SnCp(OH)", "name": "(cyclopentadienyl)(hydroxo)tin", "formula": "C5H6OSn", "spin": "singlet", "spins_tried": ["singlet", "triplet"], "starts_relaxed": {"by the learned potential": 38, "by DFT, until clearly higher": 6}, "in_PBE0-D3(BJ)": {"bonds_to_the_centre": [{"ligand": "Cp", "count": 1, "binds": "by 2 of its 5 possible donor atoms", "distances_Å": {"Sn–C": [2.419, 2.421, 2.806, 2.806, 3.021]}, "sum_of_those_bonds'_orders": 1.11, "ligand's_intrinsic_charge_e": -0.31}, {"ligand": "OH", "count": 1, "distances_Å": {"Sn–O": 2.017}, "bond_order": 0.77, "relaxed_force_constant_N_per_m": 248, "ligand's_intrinsic_charge_e": -0.53}], "angles_degrees": {"Cp–Sn–O": [91]}, "centre's_charge_e": {"intrinsic": 0.84, "Bader": 1.14}, "dipole_moment_D": 1.66, "highest_filled_level_eV": -6.84, "orbital_gap_eV": 5.38, "zero_point_energy_kJ_per_mol": 251.6, "entropy_at_298_K_J_per_mol_K": 368, "strongest_harmonic_infrared_bands_[cm⁻¹,km/mol]": [[298, 136], [547, 151], [700, 69], [778, 57], [820, 138]], "atoms_Å": "Sn 0.000 0.000 0.000; C 2.144 -1.113 0.120; C 2.674 -0.197 -0.826; C 2.133 -0.493 -2.083; C 1.261 -1.580 -1.946; C 1.257 -1.984 -0.585; H 2.430 -1.212 1.156; H 3.372 0.596 -0.602; H 2.317 0.056 -2.994; H 0.683 -2.039 -2.734; H 0.761 -2.848 -0.167; O -0.583 -0.830 1.744; H -1.348 -0.428 2.160"}}, {"species": "CpH", "name": "cyclopentadiene", "formula": "C5H6", "smiles": "C1=CCC=C1", "spin": "singlet"}], "run_times": ["search over shapes, conformers and spins, with the learned potential OrbMol-v2, 4 runs (3 to 21 atoms): 13 to 256 s each on 4 vCPUs (AMD EPYC, Intel Xeon).", "PBE0-D3(BJ) relaxations and vibrations, in the DFT code, 2 runs (13 to 21 atoms): 526 to 540 s each on 8 vCPUs (AMD EPYC).", "single points in four functionals, with PBE0's charges and bond orders, in the DFT code, 2 runs (13 to 21 atoms): 82 to 164 s each on 8 vCPUs (AMD EPYC).", "PBE0-D3(BJ) relaxations and vibrations, in the DFT code, 2 runs (3 to 11 atoms): 7 to 23 s each on 4 vCPUs (AMD EPYC).", "single points in four functionals, with PBE0's charges and bond orders, in the DFT code, 2 runs (3 to 11 atoms): 13 to 40 s each on 4 vCPUs (AMD EPYC).", "PBE0 single points without and with spin–orbit coupling, in the DFT code, 2 runs (21 to 24 atoms): 24 to 25 s each on 8 vCPUs (AMD EPYC).", "CCSD(T) in a triple-zeta basis, and MP2 in a quadruple-zeta one, in the DFT code, 2 runs (21 to 24 atoms): 22 to 33 s each on one H200.", "PBE0 single points without and with spin–orbit coupling, in the DFT code, 3 runs (3 to 13 atoms): 3 to 13 s each on 4 vCPUs (AMD EPYC).", "CCSD(T) in a triple-zeta basis, and MP2 in a quadruple-zeta one, in the DFT code (3 atoms): 3 s on 4 vCPUs (AMD EPYC).", "CCSD(T) in a triple-zeta basis, and MP2 in a quadruple-zeta one, in the DFT code (13 atoms): 100 s on 16 vCPUs (AMD EPYC).", "CCSD(T) in a triple-zeta basis, and MP2 in a quadruple-zeta one, in the DFT code (11 atoms): 24 s on 8 vCPUs (AMD EPYC).", "search for the saddle point, with the learned potential OrbMol-v2 (24 atoms): 530 s on 4 vCPUs (AMD EPYC).", "PBE0-D3(BJ) saddle search and vibrations, in the DFT code (24 atoms): 417 s on 16 vCPUs (AMD EPYC).", "single points in four functionals, with PBE0's charges and bond orders, in the DFT code (24 atoms): 141 s on 16 vCPUs (AMD EPYC)."]}